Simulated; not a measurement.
{"material": "AlN with B on 16.7% of the cation sites, as a (0001) film at -3% biaxial strain", "series": ["AlN with 8 X on cation sites, in a cell of 48 formula units, as a film at -3% strain: the element X changes", "AlN with n B on cation sites, in a cell of 48 formula units, as a film at -3% strain: the number n changes", "AlN with 8 B on cation sites, in a cell of 48 formula units, as a film: the strain changes", "Wurtzites with 8 B on cation sites, in a cell of 48 formula units, as a film at -3% strain: the host changes"], "method": "Plane-wave PAW DFT in our DFT code, with static nuclei, in a neutral periodic cell of 48 formula units, Al40B8N48. Structures were searched with the learned potential PET-MAD, which also proposed the steps, and relaxed on r²SCAN+rVV10's forces at the k-point (¼, ¼, ¼). Values in r²SCAN, PBEsol and LDA are each relaxed again in that functional, on its own lattice, and HSE06's are single points on the r²SCAN+rVV10 structures. Energies, gaps and charges are taken on four k-points that include Γ, after a search for lower electronic states, which also tries spin in the main method, and in the others if the gap is narrow. A gap is between the last filled and the first empty level there, a defect's included. The smooth cutoff is centred at 570 eV, or 510 eV in HSE06. The film is a bulk cell with no surfaces, whose plane is held at this strain from the same composition's stress-free wurtzite phase (positive is tensile). Its height is free. The cations are in one fixed quasi-random arrangement. Coordinations are Hoppe's effective ones, with their weighted bond lengths. The dopants' and vacancies' sites aren't searched again in the reversed state, so it can differ in energy. Uniform reversal is a climbing elastic band on which the columns of atoms along c are held in step. The atoms are otherwise free. A barrier is its top over the starting state. That top wasn't tested for a second unstable direction, so a lower way may lie beside it. The polarisation is half the charge that a reversal moves along c, by Berry phases. Those phases, and the images' and the reversed state's energies, are at (¼, ¼, ¼). The steepest slope is the field along c at which the band's own path would run downhill throughout. Nothing is relaxed in a field, so it only estimates the intrinsic coercive field. Real films switch by nuclei and moving walls, at lower fields. The free path holds no atoms, and its barrier depends on the cell's size. It was searched with PET-MAD, on which its way between the saddles rests. The other methods have only the saddle that is highest in the main one.", "known_errors": ["The checks against measurements give mean differences, for r²SCAN+rVV10 unless another method is named. Our marks were set beforehand. A value's is in brackets, and changes between compositions or stresses have to be within 50% of their size, with 80% going the right way.", "The polarisation, against the remanent one of AlScN, AlBN, AlYN, AlGdN, GaScN and ZnMgO films: 7% off on 15 values (mark 10%); the changes are 37% off; 6 of 6 go the right way. This met our marks.", "The steepest slope of a uniform reversal's energy against its polarisation, in stress-free cells, against alloy films' coercive fields: 4.0 times as large on 9 values (mark 50%). This missed our marks. In clamped AlScN it's 6 times. Films switch by nuclei and moving walls.", "That slope's relative changes, against those of coercive fields: the changes are 39% off; 12 of 14 go the right way. This met our marks.", "Barriers have no measured values. Other dopants weren't checked, nor the effects of vacancies.", "VASP's r²SCAN+rVV10 differs by 1% on 6 barriers (of 228 meV per formula unit on average).", "In undoped crystals, on 24 barriers (of 409 meV per formula unit on average), the differences from the RPA are 3% for r²SCAN+rVV10, 4% for r²SCAN, 8% for PBEsol, 4% for LDA and 2% for HSE06.", "The free path is searched twice, the second time harder, and the lower sound one is kept. ", "Our DFT code warns that the Berry phases' mesh is coarse, but 2×2×4 k-points changed 7 polarisations by 0.2% at most.", "Another quasi-random arrangement of the dopants changed 12 uniform barriers by 4% on average, and 19 meV per formula unit at most."], "starting_state": {"r²SCAN+rVV10": {"a_A": 2.928, "c_A": 4.941, "c_over_a": 1.688, "mean_u": 0.376, "least_and_most_buckling_of_a_column_A": [0.32, 0.79], "volume_per_cation_site_A3": 18.34, "by_element": {"Al": {"coordination": 4.0, "bond_A": 1.85, "bader_charge_e": 2.5}, "B": {"coordination": 3.8, "bond_A": 1.608, "bader_charge_e": 2.23}, "N": {"coordination": 3.6, "bond_A": 1.781, "bader_charge_e": -2.46}}, "mean_stress_in_the_plane_GPa": -17.2}, "gap_eV": {"r²SCAN+rVV10": 4.78, "HSE06": 5.48}}, "uniform_reversal": {"by the layered hexagonal structure": {"motion": "Each buckled layer flattens, and buckles the other way.", "barrier_meV_per_formula_unit": {"r²SCAN+rVV10": 479.0, "r²SCAN": 463.2, "PBEsol": 471.7, "LDA": 494.6, "HSE06": 471.5}, "polarisation_uC_per_cm2": {"r²SCAN+rVV10": 156.3, "r²SCAN": 155.6, "PBEsol": 156.9, "LDA": 159.8}, "steepest_slope_as_a_field_there_and_back_MV_per_cm": {"r²SCAN+rVV10": [48.6, 48.3], "r²SCAN": [48.3, 47.4], "PBEsol": [48.5, 48.2], "LDA": [51.7, 51.7]}, "reversed_state's_energy_meV_per_formula_unit": {"r²SCAN+rVV10": 2.0, "r²SCAN": 2.4, "PBEsol": 1.1, "LDA": 0.9}, "r²SCAN+rVV10": {"anions'_mean_travel_against_the_cations_A": 1.233, "effective_charge_of_an_anion_over_that_travel_e": -2.9, "images": {"charge_switched_uC_per_cm2": [0.0, 4.0, 17.1, 40.4, 74.3, 118.7, 174.7, 212.2, 245.1, 272.4, 294.2, 307.9, 312.5], "energy_meV_per_formula_unit": [0.0, 15.1, 81.7, 209.8, 364.6, 464.3, 479.5, 445.0, 341.0, 212.0, 93.4, 21.4, 2.0], "largest_force_left_eV_per_A": 0.07}}, "top": {"r²SCAN+rVV10": {"a_A": 2.928, "c_A": 5.2, "c_over_a": 1.776, "mean_u": 0.5166, "least_and_most_buckling_of_a_column_A": [-0.19, -0.07], "volume_per_cation_site_A3": 19.3, "by_element": {"Al": {"coordination": 3.4, "bond_A": 1.793, "bader_charge_e": 2.51}, "B": {"coordination": 2.9, "bond_A": 1.458, "bader_charge_e": 2.3}, "N": {"coordination": 2.8, "bond_A": 1.679, "bader_charge_e": -2.47}}, "mean_stress_in_the_plane_GPa": -30.0}, "gap_eV": {"r²SCAN+rVV10": 3.64, "HSE06": 4.37}}}}, "lowest_free_path_found": {"search": "PET-MAD relaxed 10 paths, towards 1 reversed state. The one that was kept, by its r²SCAN+rVV10 top, began as the route by the layered hexagonal structure, taken by single columns. It has 25 high summits in PET-MAD, of which r²SCAN+rVV10 refined 1.", "barrier_meV_per_formula_unit": {"r²SCAN+rVV10": 83.0, "r²SCAN": 77.5, "PBEsol": 85.5, "LDA": 91.1, "HSE06": 80.0}, "r²SCAN+rVV10": {"barrier_eV_per_cell": 3.98, "barrier_over_the_lowest_uniform_one": 0.17, "columns_at_the_top": {"under a fifth of the way": 9, "on their way": 3, "over four fifths of the way": 12}}, "top": {"r²SCAN+rVV10": {"a_A": 2.928, "c_A": 5.091, "c_over_a": 1.739, "mean_u": 0.5189, "least_and_most_buckling_of_a_column_A": [-0.79, 0.77], "volume_per_cation_site_A3": 18.89, "by_element": {"Al": {"coordination": 3.9, "bond_A": 1.845, "bader_charge_e": 2.5}, "B": {"coordination": 3.6, "bond_A": 1.579, "bader_charge_e": 2.25}, "N": {"coordination": 3.4, "bond_A": 1.764, "bader_charge_e": -2.46}}, "mean_stress_in_the_plane_GPa": -16.7}, "gap_eV": {"r²SCAN+rVV10": 4.44, "HSE06": 5.17}}}, "changes": {"from": "AlN with B on 16.7% of the cation sites, as a (0001) film at 0% biaxial strain", "the barrier to uniform reversal by the layered hexagonal structure, in meV per formula unit": {"r²SCAN+rVV10": 114.6, "r²SCAN": 104.2, "PBEsol": 120.0, "LDA": 128.0, "HSE06": 110.6, "methods_agree_on_the_sign": "yes"}, "the barrier on the lowest free path found, in meV per formula unit": {"r²SCAN+rVV10": 1.4, "r²SCAN": -0.4, "PBEsol": 6.0, "LDA": 7.8, "HSE06": 2.1, "methods_agree_on_the_sign": "too close to tell"}, "the polarisation that reverses by the layered hexagonal structure, in μC/cm²": {"r²SCAN+rVV10": 13.0, "r²SCAN": 12.6, "PBEsol": 14.7, "LDA": 15.3, "methods_agree_on_the_sign": "yes"}}, "r²SCAN+rVV10_structure_at_the_top_by_the_layered_hexagonal_structure": {"cell_A": [[8.783, 0.0, 0.0], [0.0, 10.142, 0.0], [0.0, 0.0, 10.399]], "fractional_positions": {"Al": "0.9852 0.9972 0.9930; 0.1615 0.2564 0.9753; 0.9809 0.1822 0.1919; 0.1651 0.4249 0.1812; 0.0142 0.0007 0.4280; 0.1763 0.2440 0.4705; 0.0136 0.1603 0.7268; 0.1813 0.4298 0.7520; 0.9788 0.5012 0.9874; 0.1720 0.7395 0.0181; 0.9804 0.6669 0.2179; 0.1711 0.9183 0.1866; 0.0045 0.4915 0.4330; 0.1838 0.7429 0.4116; 0.0256 0.6694 0.6974; 0.1789 0.9061 0.7485; 0.3494 0.9922 0.9748; 0.5246 0.2466 0.0178; 0.3303 0.1624 0.1745; 0.5057 0.4350 0.2094; 0.4712 0.2521 0.4256; 0.3463 0.1780 0.7821; 0.3482 0.5094 0.9708; 0.5122 0.7559 0.9267; 0.5021 0.8963 0.2364; 0.4761 0.7376 0.5077; 0.4881 0.9222 0.6988; 0.8214 0.2331 0.9155; 0.6704 0.1774 0.2635; 0.6506 0.0007 0.4682; 0.8394 0.2556 0.4991; 0.6416 0.1798 0.6669; 0.8389 0.4180 0.7034; 0.6611 0.4900 0.9212; 0.8371 0.7567 0.9320; 0.8166 0.9109 0.2490; 0.6463 0.4944 0.5026; 0.8323 0.7408 0.4802; 0.6696 0.6658 0.7079; 0.8398 0.9261 0.6663", "B": "0.3255 0.9921 0.4705; 0.4952 0.4252 0.7295; 0.3515 0.6594 0.2037; 0.3276 0.4961 0.4589; 0.3457 0.6626 0.7364; 0.6699 0.9958 0.9644; 0.8219 0.4283 0.2155; 0.6620 0.6570 0.2149", "N": "0.9909 0.9993 0.2239; 0.1639 0.2520 0.1938; 0.9995 0.1724 0.4468; 0.1885 0.4174 0.4632; 0.0149 0.9922 0.7123; 0.1689 0.2577 0.7673; 0.9894 0.1685 0.9874; 0.1652 0.4320 0.9855; 0.9757 0.4877 0.2159; 0.1924 0.7391 0.2157; 0.9991 0.6678 0.4184; 0.1888 0.9165 0.4543; 0.0103 0.5042 0.7193; 0.2052 0.7342 0.7277; 0.9872 0.6733 0.0123; 0.1615 0.9142 0.9956; 0.3488 0.9923 0.1851; 0.4920 0.2544 0.2305; 0.3335 0.1352 0.4867; 0.4723 0.4275 0.4418; 0.3397 0.0041 0.7786; 0.4921 0.2842 0.7273; 0.3426 0.1733 0.9852; 0.5137 0.4186 0.0133; 0.3288 0.5222 0.2045; 0.5049 0.7179 0.2258; 0.3209 0.6350 0.4783; 0.4665 0.9136 0.4802; 0.3630 0.5143 0.7614; 0.4822 0.7448 0.7219; 0.3492 0.6802 0.9824; 0.5341 0.9213 0.9690; 0.6540 0.0045 0.2795; 0.8180 0.2858 0.2214; 0.6554 0.1849 0.4725; 0.8363 0.4286 0.5127; 0.6590 0.0048 0.6712; 0.8324 0.2376 0.7083; 0.6681 0.1380 0.9730; 0.8324 0.4051 0.9244; 0.6886 0.5140 0.2240; 0.7919 0.7430 0.2202; 0.6588 0.6686 0.5242; 0.8388 0.9169 0.4710; 0.6432 0.4859 0.7129; 0.8508 0.7539 0.7070; 0.6757 0.6600 0.9175; 0.8116 0.9258 0.9593"}}, "run_times": ["one route's r²SCAN+rVV10 relaxations and elastic bands in our DFT code, with starts and steps from PET-MAD (96 atoms): 873 s on 8 vCPUs (AMD EPYC).", "a search for paths with PET-MAD, and its r²SCAN+rVV10 saddles in our DFT code, 2 runs (96 atoms): 2,699 to 6,230 s each on 16 vCPUs (AMD EPYC).", "r²SCAN+rVV10 single points in our DFT code, with a search for lower electronic states and Bader charges (96 atoms): 147 s on 16 vCPUs (Intel Xeon).", "the phases, bands and saddle relaxed again in r²SCAN, in our DFT code, with steps from PET-MAD (96 atoms): 964 s on 8 vCPUs (AMD EPYC).", "r²SCAN single points in our DFT code, with a search for lower electronic states (96 atoms): 32 s on 16 vCPUs (AMD EPYC).", "the phases, bands and saddle relaxed again in PBEsol, in our DFT code, with steps from PET-MAD (96 atoms): 535 s on 8 vCPUs (AMD EPYC).", "PBEsol single points in our DFT code, with a search for lower electronic states (96 atoms): 28 s on 16 vCPUs (AMD EPYC).", "the phases, bands and saddle relaxed again in LDA, in our DFT code, with steps from PET-MAD (96 atoms): 630 s on 8 vCPUs (AMD EPYC).", "LDA single points in our DFT code, with a search for lower electronic states (96 atoms): 31 s on 16 vCPUs (AMD EPYC).", "HSE06 single points in our DFT code, with a search for lower electronic states (96 atoms): 23 s on one H200.", "r²SCAN+rVV10 single points in our DFT code, with a search for lower electronic states and Berry phases (96 atoms): 75 s on 16 vCPUs (AMD EPYC).", "r²SCAN single points in our DFT code, with a search for lower electronic states and Berry phases (96 atoms): 84 s on 16 vCPUs (AMD EPYC).", "PBEsol single points in our DFT code, with a search for lower electronic states and Berry phases (96 atoms): 51 s on 16 vCPUs (AMD EPYC).", "LDA single points in our DFT code, with a search for lower electronic states and Berry phases (96 atoms): 46 s on 16 vCPUs (AMD EPYC)."]}